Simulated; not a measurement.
{"formula": "SmVO4", "space_group": "I4_1/amd", "property": "large polarons", "method": {"name": "r²SCAN, by Fröhlich's model and Feynman's solution of it, from the band masses, the Born charges and the vibrations at Γ", "program": "our DFT code", "known_error": "In our tests on six simple semiconductors and halides, the electrons' coupling lay within 20% of the value that follows from measurements in five (listed by Devreese, arXiv:cond-mat/0004497) and was half of it in CuCl (whose measured phonon we took from memory), and holes, edges of d or f bands and compounds of Pb, Bi or Po weren't tested; none of those tests used our PAW files with 4f in the core."}, "notes": ["With 4f held in the core, the band edges are those of the other electrons, and the real crystal may have a 4f level between them.", "Masses are in electron masses, at the polar phonons' energy from each band edge, and α is the Fröhlich coupling. The model leaves out short-range forces, which can trap a carrier whatever its α.", "The remaining notes are on the crystal's structure and ground state.", "Sm is calculated as trivalent, with its 4f electrons held in the core, so their moment and levels are left out. Its PAW file is pslibrary's, regenerated with an added f projector that was set by agreement with VASP.", "Sm's empty 4f level may really lie below the conduction band, and narrow the gap.", "The gap in r²SCAN is usually too narrow, unless a real 4f level lies inside it."], "caution": "Some of these results are doubtful; see the notes after them.", "values": {"electron_frohlich_coupling": 2.67, "electron_polaron_binding_meV": 169, "electron_polaron_mass_m_e": 2.0, "hole_frohlich_coupling": 5.92, "hole_polaron_binding_meV": null, "hole_polaron_mass_m_e": null, "mean_longitudinal_polar_phonon_meV": 61}, "structure": {"origin_choice": 2, "cell": {"a": 7.271, "c": 6.369}, "sites": [["Sm", "4a", 0, 0.75, 0.125], ["V", "4b", 0, 0.25, 0.375], ["O", "16h", 0, 0.069, 0.204]], "relaxed_in": "r²SCAN", "starting_structure": "a measured one from the Crystallography Open Database"}, "ground_state": {"method": "r²SCAN", "program": "our DFT code", "energy_above_hull_meV_per_atom": 0, "magnetic_order_without_4f_moments": "none"}, "notes_on_the_results": {"notes": ["ε∞ is 3.95 and ε₀ is 10.7, and 1/ε∞ − 1/ε₀, as a mean over directions, is 0.159. The longitudinal polar modes that screen most lie between 29 and 118 meV. One mean stands for them only roughly.", "Electrons, at Γ: the conductivity mass is 1.1, and α uses ⟨√m⟩² = 1.1. Summed over the polar modes, α is 2.67, and with a mean phonon of 61 meV the length √(ħ/2mω) is 7.4 Å. The polaron is bound by 169 meV, and its mass is 2.0.", "Holes, at Γ: the conductivity mass is 4.9, and α uses ⟨√m⟩² = 5.8. Summed over the polar modes, α is 5.92, and with a mean phonon of 62 meV the length √(ħ/2mω) is 3.3 Å. The polaron is bound by 409 meV, and its mass is 140. With the band's anisotropy, the coupling is taken to add to the polaron's mass as α = 7.87 would in a round band. By direction and band, the masses run from about 3.0 to 20 or more, so one mass stands for them only roughly. The polaron's binding and mass count as no value, since so strongly coupled a carrier may well trap itself and hop, which a large polaron's model doesn't describe."]}, "run_times": {"this_property": ["Our DFT code, r²SCAN DFPT Γ-point phonons, permittivity and Born charges with their ground state (12 atoms, 4×4×4 k-mesh): 1.9 min on 16 vCPUs (AMD EPYC).", "Our DFT code, r²SCAN single point with band energies (12 atoms, 4×4×4 k-mesh, bands at 49 k-points): 13 s on 4 vCPUs (AMD EPYC).", "Together these used 31 vCPU-minutes."]}}